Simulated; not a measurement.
{"formula": "C16H14Cl2O3", "space_group": "P2_1", "property": "Bader charges", "method": {"name": "r²SCAN+rVV10, with Bader's analysis of the density", "program": "our DFT code", "known_error": "In our tests on over 100 crystals, our DFT code's and VASP's mean charges of an element differed by 0.01 e in the median, and by about 0.3 e at most, in perchlorates, where our DFT code's match a calculation with all the electrons."}, "notes": ["Sites are numbered by element in the order of the structure's list, and are given only where an element's atoms differ by 0.05 e or more.", "A Bader charge is not an oxidation state: in a salt it's usually smaller, and in an alloy it also counts how the atoms share the space.", "Our own script averages the atoms' charges, and gives any maximum of the density on a bond between two like atoms of a non-metal or metalloid to those atoms.", "The remaining notes are on the crystal's structure and ground state.", "In a crystal of molecules, the gap in r²SCAN+rVV10 was typically 35 to 45% narrower than by G₀W₀ in our tests."], "values": {"mean_charges_e": {"C": 0.17, "H": 0.1, "O": -1.2, "Cl": -0.27}, "charges_of_unlike_sites_e": {"C1": 0.02, "C2": 0.02, "C3": 0.03, "C4": -0.03, "C5": 0.01, "C6": 0.02, "C7": 0.62, "C8": 0.05, "C9": 0.03, "C10": 0.0, "C11": 0.0, "C12": -0.02, "C13": -0.02, "C14": 0.01, "C15": 0.42, "C16": 1.56, "H1": 0.1, "H2": 0.03, "H3": 0.06, "H4": 0.06, "H5": 0.05, "H6": 0.05, "H7": 0.65, "H8": 0.08, "H9": 0.09, "H10": 0.03, "H11": 0.08, "H12": 0.05, "H13": 0.04, "H14": 0.07, "O1": -1.21, "O2": -1.23, "O3": -1.15}, "mean_basin_volumes_Å3": {"C": 9.2, "H": 5.7, "O": 15.2, "Cl": 30.3}}, "structure": {"cell": {"a": 3.89, "b": 13.122, "c": 13.139, "beta": 91.09}, "sites": [["C", "2a", -0.0078, 0, 0.3125], ["C", "2a", 0.0284, 0.5667, 0.4071], ["C", "2a", 0.0327, 0.4747, 0.2476], ["C", "2a", 0.0415, 0.9967, 0.4173], ["C", "2a", 0.0833, 0.5733, 0.5191], ["C", "2a", 0.112, 0.479, 0.3524], ["C", "2a", 0.1197, 0.1496, 0.6463], ["C", "2a", 0.1297, 0.0525, 0.8067], ["C", "2a", 0.1903, 0.581, 0.7292], ["C", "2a", 0.2083, 0.0407, 0.918], ["C", "2a", 0.2108, 0.1422, 0.7515], ["C", "2a", 0.2593, 0.6549, 0.5644], ["C", "2a", 0.2911, 0.3905, 0.4014], ["C", "2a", 0.3156, 0.6587, 0.669], ["C", "2a", 0.3338, 0.8095, 0.0646], ["C", "2a", 0.3972, 0.2294, 0.7954], ["H", "2a", 0.0959, 0.9406, 0.2649], ["H", "2a", 0.0875, 0.9725, 0.9475], ["H", "2a", 0.1205, 0.1061, 0.9613], ["H", "2a", 0.1298, 0.3222, 0.4009], ["H", "2a", 0.1062, 0.8298, 0.1074], ["H", "2a", 0.1811, 0.9328, 0.4497], ["H", "2a", 0.2938, 0.2829, 0.6429], ["H", "2a", 0.2662, 0.7883, 0.9869], ["H", "2a", 0.3636, 0.7144, 0.5173], ["H", "2a", 0.3645, 0.4069, 0.4796], ["H", "2a", 0.4621, 0.72, 0.7036], ["H", "2a", 0.4851, 0.0348, 0.9321], ["H", "2a", 0.5206, 0.3718, 0.3587], ["H", "2a", 0.5106, 0.874, 0.0663], ["O", "2a", 0.1778, 0.2348, 0.5939], ["O", "2a", 0.4593, 0.3083, 0.7475], ["O", "2a", 0.5023, 0.2207, 0.892], ["Cl", "2a", 0.1452, 0.3619, 0.1848], ["Cl", "2a", 0.2742, 0.5845, 0.8598]], "relaxed_in": "r²SCAN+rVV10", "starting_structure": "a measured one from the Crystallography Open Database"}, "ground_state": {"method": "r²SCAN+rVV10", "program": "our DFT code", "energy_above_hull_meV_per_atom": 199, "magnetic_order": "none"}, "notes_on_the_results": {"notes": ["The remaining notes are on the crystal's structure and ground state.", "Its volume ends 8% smaller than in the measured structure from which it began. The calculation leaves out thermal and zero-point expansion."]}, "run_times": {"this_property": ["Our DFT code, r²SCAN+rVV10 single point with Bader charges (70 atoms, 56 k-points): 67 s on 16 vCPUs (AMD EPYC)."]}}